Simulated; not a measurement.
{"formula": "CrMnNi2", "space_group": "I4/mmm", "property": "relaxed structure and formation energy", "method": {"name": "r²SCAN", "program": "dft", "known_error": "On magnetic metals in our tests, it missed measured formation enthalpies by 0.08 eV per atom and volumes by 2% on average. Its competing phases and elements may have used any of our builds. Put on one zero, their energies agreed within 0.13 meV per atom in nine of ten, but about one magnetic run in fifty ended in another state."}, "notes": ["A learned potential took the relaxation's first steps, and DFT finished it. No distortion of lower symmetry was looked for, except any that an order of spins or orbitals brings, so the crystal may be unstable against one.", "The hull is built from a list of measured and predicted phases of these elements, in the same method. Most of those were relaxed by a learned potential and then loosely by DFT, which in a few left the potential's cell as it was.", "In our tests the cohesive energies of 22 transition metals missed by 0.4 eV per atom on average, and a compound carries its elements' errors in proportion.", "The states at the Fermi level are averaged over about 0.1 eV.", "Our list of phases has no other structure of this formula, so none was compared.", "r²SCAN puts the magnetic metals Cr, Fe and Co too low in energy beside many of their compounds, so one that has been made can seem unstable, most of all where that element is among its competing phases. In our tests, the formation energies of CoSb, Co₂P, Zr₂Co, HfCo₂, FeGe, FeSi and Cr₃Si lay about 0.1 to 0.2 eV per atom above measured ones, but those of Pt's alloys with Cr or Fe (CrPt₃, FePt, FePt₃ and Fe₃Pt) lay about as far below.", "r²SCAN can give a metal moments that are too large, or that the real one lacks, and can choose the wrong order."], "values": {"formation_energy_eV_per_atom": -0.155, "energy_above_hull_meV_per_atom": 20, "cohesive_energy_eV_per_atom": 4.16, "band_gap_eV": 0.0, "states_at_fermi_level_per_eV_per_atom": 0.71, "unenhanced_sommerfeld_coefficient_mJ_per_K2_per_mol_of_atoms": 1.67, "density_g_per_cm3": 7.94, "volume_Å3_per_atom": 11.73, "magnetic_order": "antiferromagnetic", "kind_of_order_is_decided_in_this_method": true, "net_moment_μB_per_formula_unit": 0.0, "dimensions_of_bonding": 3, "is_polar": false, "nearest_neighbours_Å": {"Cr–Ni": 2.55, "Mn–Ni": 2.55}, "neighbours": {"Cr": "8 Ni at 2.55 Å and 4 Mn at 2.55 Å [cuboctahedron]", "Mn": "8 Ni at 2.55 Å and 4 Cr at 2.55 Å [cuboctahedron]", "Ni": "4 Cr at 2.55 Å, 4 Mn at 2.55 Å and 4 Ni at 2.55 Å [cuboctahedron]"}, "shortest_distances_of_other_pairs_Å": {"Cr–Cr": 3.61, "Mn–Mn": 3.61}, "lowest_mixture_of_other_formulas": [{"formula": "MnNi3", "space_group": "Pm-3m", "share_of_atoms": 0.5, "formation_energy_eV_per_atom": -0.203, "structure_is_from": "the Materials Project"}, {"formula": "MnNi", "space_group": "Pm-3m", "share_of_atoms": 0.25, "formation_energy_eV_per_atom": -0.292, "structure_is_from": "the Materials Project"}, {"formula": "Cr", "share_of_atoms": 0.25}], "energy_above_that_mixture_meV_per_atom": 20}, "structure": {"cell": {"a": 3.609, "c": 7.201}, "sites": [["Cr", "2a", 0, 0, 0], ["Mn", "2b", 0, 0, 0.5], ["Ni", "4d", 0, 0.5, 0.25]], "relaxed_in": "r²SCAN", "before_relaxation": {"source": "a calculated one from the Alexandria database", "space_group": "I4/mmm", "cell": {"a": 3.52, "c": 7.405}, "sites": [["Cr", "2a", 0, 0, 0], ["Mn", "2b", 0, 0, 0.5], ["Ni", "4d", 0, 0.5, 0.25]]}}, "notes_on_the_results": {"notes": ["The formation energy is relative to antiferromagnetic bcc Cr, antiferromagnetic δ-Mn (lower in r²SCAN than its usual form) and ferromagnetic fcc Ni."]}, "run_times": {"relaxation_and_ground_state": ["The learned potential PET-OMat, first guess at the structure, which DFT may not use (4 atoms): 6 s on 4 vCPUs (Intel Xeon).", "r²SCAN single point, 13 runs (spin-polarised): from 6 s (4 atoms, 800 k-points, light settings) to 26 s (8 atoms, 968 k-points) on 4 vCPUs (AMD EPYC), summing to 2.8 min.", "r²SCAN single point, 3 runs (spin-polarised, light settings): from 13 s (8 atoms, 500 k-points) to 16 s (16 atoms, 216 k-points) on 16 vCPUs (AMD EPYC), summing to 44 s.", "r²SCAN relaxation (4 atoms, 864 k-points, spin-polarised, 4 steps): 2.4 min on 4 vCPUs (AMD EPYC).", "r²SCAN relaxation, 5 runs (spin-polarised): from 12 s (8 atoms, 384 k-points, 6 steps) to 34 s (8 atoms, 384 k-points, 15 steps) on 16 vCPUs (AMD EPYC), summing to 1.8 min.", "r²SCAN single point with band energies (8 atoms, 968 k-points, bands at 234 k-points, spin-polarised): 16 s on 16 vCPUs (AMD EPYC).", "Together these used 66 vCPU-minutes."]}}